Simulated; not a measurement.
{"formula": "Sc4Bi2SbAs", "space_group": "P2/m", "property": "electric field gradients and quadrupole couplings", "method": {"name": "r²SCAN+rVV10", "program": "dft", "known_error": "In our tests on 74 crystals, 83 quadrupole couplings of various elements lay typically 10% from the measured ones, and within 25% four times in five, though small ones can be far off."}, "notes": ["The gradients are for atoms at rest. Vzz is the tensor's principal value of largest size. A coupling is the size of eQVzz/h, for the isotope's tabulated quadrupole moment Q (Stone, IAEA, INDC(NDS)-0833, 2021, and for Bi arXiv:2503.19488). A site's number counts its element's sites in the structure's order. The gradients are calculated with harder PAW data than usual, which can change the gradients at elements other than Bi by about a tenth.", "Spin–orbit coupling is left out, which can move the gradients at and beside Bi and Sb. In our tests it moved some heavy elements' by next to nothing, and Bi's in Bi₂Se₃ by over half."], "caution": "Some of these results are doubtful; see the notes after them.", "values": {"sites": {"Sc1": {"Vzz_1e21_V_per_m2": 0.37, "asymmetry": 0.17, "isotope": "45Sc", "quadrupole_coupling_size_MHz": 1.99, "highest_NQR_line_MHz": 0.425}, "Sc2": {"Vzz_1e21_V_per_m2": -0.37, "asymmetry": 0.21, "isotope": "45Sc", "quadrupole_coupling_size_MHz": 1.96, "highest_NQR_line_MHz": 0.419}, "Bi1": {"Vzz_1e21_V_per_m2": -4.93, "asymmetry": 0.15, "Vzz_axis": "at 43° to its shortest bond (to Sc)", "isotope": "209Bi", "quadrupole_coupling_size_MHz": 50.3, "highest_NQR_line_MHz": 8.36}, "Bi2": {"Vzz_1e21_V_per_m2": -2.91, "asymmetry": 0.71, "Vzz_axis": "along c", "isotope": "209Bi", "quadrupole_coupling_size_MHz": 29.6, "highest_NQR_line_MHz": 4.74}, "Sb": {"Vzz_1e21_V_per_m2": -0.34, "asymmetry": 0.34, "isotope": "121Sb", "quadrupole_coupling_size_MHz": 4.49, "highest_NQR_line_MHz": 1.32}, "As": {"Vzz_1e21_V_per_m2": 0.52, "asymmetry": 0.76, "isotope": "75As", "quadrupole_coupling_size_MHz": 3.93, "highest_NQR_line_MHz": 2.14}}}, "structure": {"cell": {"a": 7.12, "b": 4.097, "c": 7.163, "beta": 109.25}, "sites": [["Sc", "2m", 0.2559, 0, 0.7356], ["Sc", "2n", 0.2664, 0.5, 0.2704], ["Bi", "1a", 0, 0, 0], ["Bi", "1e", 0.5, 0.5, 0], ["Sb", "1f", 0, 0.5, 0.5], ["As", "1g", 0.5, 0, 0.5]], "relaxed_in": "r²SCAN+rVV10", "starting_structure": "a calculated one from the Alexandria database"}, "ground_state": {"method": "r²SCAN+rVV10", "program": "dft", "energy_above_hull_meV_per_atom": 32, "magnetic_order": "none"}, "notes_on_the_results": {"notes": ["By Löwdin's projections, Bi1's p orbital along the axis of Vzz holds 1.35 electrons, and the two across it 1.32 each on average; Bi2's p orbital along the axis of Vzz holds 1.35 electrons, and the two across it 1.33 each on average. These counts move charge from anions to cations, so they compare only between sites with like neighbours, and to about 0.03 electron. In our tests an imbalance of under 0.2 electron followed the gradient poorly.", "At Sc1, Sc2, Sb and As, a coarser mesh of k-points may change the gradient by up to a quarter, or by 0.04 × 10²¹ V/m² where it is small."]}, "run_times": {"this_property": ["r²SCAN+rVV10 single point with electric field gradients, 2 runs (8 atoms, 800 eV cutoff): 45 s (960 k-points) and 86 s (1,920 k-points) on 16 vCPUs (AMD EPYC).", "r²SCAN+rVV10 single point (8 atoms, 420 k-points): 18 s on 16 vCPUs (AMD EPYC).", "Together these used 40 vCPU-minutes."]}}